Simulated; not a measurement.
{"formula": "K3TlCl4", "space_group": "I4/mmm", "property": "refractive index and optical absorption", "method": {"name": "r²SCAN with spin–orbit coupling, by independent particles, with the shift that would give HSE06's gap without the coupling, and without excitons, local fields or phonons", "program": "dft", "known_error": "In our tests it missed 15 measured gaps of compounds of Tl, Pb or Bi by 0.4 eV on average, mostly too low, and eight refractive indices were 4% too high."}, "notes": ["Each transition is smeared by 0.1 eV, which limits how well an onset is placed.", "In our tests on five halides of Tl or Pb, HSE06's gap with the coupling was 0.4 to 1.0 eV narrower than the measured one.", "The remaining notes are on the crystal's structure and ground state.", "Without spin–orbit coupling, the gap in r²SCAN+rVV10 of a halide of Tl or Pb is typically about 10% too narrow.", "With spin–orbit coupling a gap in r²SCAN+rVV10 is usually too narrow, so it needn't be nearer the real one than the gap without."], "structure": {"cell": {"a": 6.27, "c": 12.548}, "sites": [["K", "2a", 0, 0, 0], ["K", "4d", 0, 0.5, 0.25], ["Tl", "2b", 0, 0, 0.5], ["Cl", "4c", 0, 0.5, 0], ["Cl", "4e", 0, 0, 0.2455]], "relaxed_in": "r²SCAN+rVV10", "starting_structure": "a guess, made by putting other elements into another crystal's structure, and relaxing or resizing it with learned potentials"}, "values": {"refractive_index_at_long_wavelengths": 1.72, "electronic_permittivity": 2.96, "refractive_index_at_589_nm": 1.76, "refractive_index_at_589_nm_by_polarisation": {"across c": 1.78, "along c": 1.73}, "birefringence_at_long_wavelengths": 0.033, "birefringence_at_589_nm": 0.047, "abbe_number": 21, "onset_of_direct_absorption_at_1_per_μm_eV": 3.77, "onset_above_band_gap_eV": 0.0, "onset_of_direct_absorption_at_10_per_μm_eV": 4.61, "direct_absorption_at_589_nm_per_μm": 0, "efficiency_of_an_ideal_solar_cell_0.5_μm_thick_by_direct_absorption_percent": 0.3}, "ground_state": {"method": "r²SCAN+rVV10", "program": "dft", "energy_above_hull_meV_per_atom": 9, "magnetic_order": "none"}, "notes_on_the_results": {"notes": ["Every transition is moved up by 0.44 eV, which without the coupling would make the least direct gap 4.43 eV, as in HSE06. The coupling narrows r²SCAN's least direct gap by 0.66 eV, to 3.33 eV, which the shift makes 3.77 eV. It narrows r²SCAN's band gap by 0.64 eV, and the same change turns the 4.41 eV in HSE06 into 3.77 eV.", "Some polarisation reaches 1 per μm at 3.77 eV, and at 4.03 eV all of them do, a spread of 0.26 eV. By axis, it is first reached at 3.77 eV across c and 4.03 eV along c.", "Up to 11 eV, the mean ε₂, smoothed by 0.1 eV, has 5 peaks, of which the lowest in energy and the most prominent are 2.0 at 5.0 eV, 2.4 at 6.1 eV, 2.5 at 7.3 eV and 3.4 at 10.1 eV.", "Without the coupling, by the same functional and shift, absorption would reach 1 per μm at 4.43 eV, which is 0.02 eV above its band gap of 4.41 eV; the spread between polarisations would be 0.43 eV; the index at 589 nm would be 1.75; the Abbe number would be 25.1; a film's efficiency would be 0.0%."]}, "run_times": {"this_property": ["r²SCAN single point, 2 runs (8 atoms): 6 s (36 k-points) and 9 s (147 k-points) on 4 vCPUs (Intel Xeon).", "r²SCAN single point with band energies, 2 runs (8 atoms, 36 k-points): 10 s (bands at 18 k-points) and 14 s (bands at 41 k-points) on 4 vCPUs (Intel Xeon).", "HSE06 single point with band energies (8 atoms, 3×3×3 k-mesh, bands at 3 k-points): 11 s on 16 vCPUs (Intel Xeon).", "r²SCAN+SOC single point with band energies (8 atoms, 36 k-points, with a search for the band edges over many further k-points): 8 s on 16 vCPUs (AMD EPYC).", "r²SCAN+SOC single point with independent-particle optics (8 atoms, 75 k-points, 9,375-point k-mesh for the optics, 156 bands): 4.2 min on 16 vCPUs (AMD EPYC).", "r²SCAN single point with independent-particle optics (8 atoms, 75 k-points, 9,375-point k-mesh for the optics, 78 bands): 33 s on 16 vCPUs (AMD EPYC).", "r²SCAN single point with independent-particle optics (8 atoms, 75 k-points, 78 bands, k·p interpolation between the k-points): 36 s on 4 vCPUs (Intel Xeon).", "Together these used 85 vCPU-minutes."]}}